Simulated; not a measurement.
{"formula": "Au8Al2Ge", "space_group": "C2/m", "property": "Mössbauer parameters", "of": {"nucleus": "197Au"}, "method": {"name": "r²SCAN", "program": "dft", "known_error": "Those of linear gold(I) were 11 to 38% too small, and those of square-planar gold(III) up to 1.9 mm/s off, most of all where the measured one is near zero."}, "notes": ["Spin–orbit coupling is left out, which can move the gradients at and beside Au. In our tests it moved some heavy elements' by next to nothing, and Bi's in Bi₂Se₃ by over half."], "caution": "Some of these results are doubtful; see the notes after them.", "values": {"sites": {"Au1": {"isomer_shift_mm_per_s": null, "quadrupole_splitting_mm_per_s": 0.75, "Vzz_1e21_V_per_m2": 6.95, "asymmetry": 0.27, "Vzz_axis": "at 48° to its shortest bond (to Al)"}, "Au2": {"isomer_shift_mm_per_s": null, "quadrupole_splitting_mm_per_s": -0.33, "Vzz_1e21_V_per_m2": -2.87, "asymmetry": 0.71, "Vzz_axis": "towards a neighbouring Au"}, "Au3": {"isomer_shift_mm_per_s": null, "quadrupole_splitting_mm_per_s": 1.84, "Vzz_1e21_V_per_m2": 16.5, "asymmetry": 0.57, "Vzz_axis": "at 46° to its shortest bond (to Al)"}, "Au4": {"isomer_shift_mm_per_s": null, "quadrupole_splitting_mm_per_s": 0.5, "Vzz_1e21_V_per_m2": 4.63, "asymmetry": 0.41, "Vzz_axis": "at 60° to its shortest bond (to Al)"}}}, "structure": {"cell": {"a": 14.933, "b": 3.996, "c": 6.577, "beta": 104.16}, "sites": [["Au", "4i", 0.0989, 0, 0.4792], ["Au", "4i", 0.1733, 0, 0.9439], ["Au", "4i", 0.3275, 0, 0.7347], ["Au", "4i", 0.4658, 0, 0.2552], ["Al", "4i", 0.2937, 0, 0.3224], ["Ge", "2a", 0, 0, 0]], "relaxed_in": "r²SCAN", "starting_structure": "a calculated one from the Alexandria database"}, "ground_state": {"method": "r²SCAN", "program": "dft", "energy_above_hull_meV_per_atom": 70, "magnetic_order": "none"}, "notes_on_the_results": {"notes": ["The parameters are for atoms at rest. Velocities are for the γ ray of 77.3 keV. The splitting has the sign of eQVzz, for the ground level's tabulated quadrupole moment Q of +547 mb (Stone, IAEA, INDC(NDS)-0833, 2021). A site's number counts its element's sites in the structure's order.", "At Au1 the isomer shift comes out as +0.61 mm/s.", "At Au2 the isomer shift comes out as +0.93 mm/s.", "At Au2, a coarser mesh of k-points changes the quadrupole splitting by 0.03 mm/s.", "At Au3 the isomer shift comes out as +2.35 mm/s.", "At Au4 the isomer shift comes out as +1.10 mm/s.", "By Löwdin's projections in the DFT code, Au1's d orbitals hold 9.70 electrons, and dxy + dx²−y² − (dxz + dyz)/2 − dz² is 0.00, with z along the axis of Vzz; Au3's d orbitals hold 9.66 electrons, and dxy + dx²−y² − (dxz + dyz)/2 − dz² is −0.02, with z along the axis of Vzz; Au4's d orbitals hold 9.69 electrons, and dxy + dx²−y² − (dxz + dyz)/2 − dz² is −0.01, with z along the axis of Vzz. These counts move charge from anions to cations, so they compare only between sites with like neighbours, and to about 0.03 electron. A positive imbalance makes Vzz more positive, but uneven p orbitals, which aren't counted, often outweigh it.", "The isomer shift is against a source in Pt, from the density at the nucleus by a straight line that is fitted to the measured shifts of 12 sites. It misses those by nearly a fifth of their range, so the shift isn't given as a value."]}, "run_times": {"this_property": ["r²SCAN single point with electric field gradients (11 atoms, 1,080 k-points): 28 s on 16 vCPUs (Intel Xeon).", "r²SCAN single point with electric field gradients on a coarser k-mesh as a check (11 atoms, 540 k-points): 29 s on 4 vCPUs (Intel Xeon).", "r²SCAN single point (11 atoms, 540 k-points): 18 s on 16 vCPUs (AMD EPYC).", "Together these used 14 vCPU-minutes."]}}